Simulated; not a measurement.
{"formula": "MoGe2", "space_group": "I4/mmm", "property": "Bader charges", "method": {"name": "r²SCAN, with Bader's analysis of the density", "program": "our DFT code", "known_error": "In our tests on over 100 crystals, our DFT code's and VASP's mean charges of an element differed by 0.01 e in the median, and by about 0.3 e at most, in perchlorates, where our DFT code's match a calculation with all the electrons."}, "notes": ["A Bader charge is not an oxidation state: in a salt it's usually smaller, and in an alloy it also counts how the atoms share the space.", "Our own script averages the atoms' charges, and gives any maximum of the density on a bond between two like atoms of a non-metal or metalloid to those atoms.", "Electrons between the atoms, as in an electride, count as an atom's unless the density has a maximum there.", "The remaining notes are on the crystal's structure and ground state.", "A real form can lie above another if it is made at high pressure or temperature. DFT can also misrank two forms, as r²SCAN puts rutile above anatase, and hcp Co above bcc."], "structure": {"cell": {"a": 3.319, "c": 8.192}, "sites": [["Mo", "2a", 0, 0, 0], ["Ge", "4e", 0, 0, 0.3383]], "relaxed_in": "r²SCAN", "starting_structure": "a calculated one from the Materials Project"}, "values": {"mean_charges_e": {"Mo": 0.37, "Ge": -0.19}, "mean_basin_volumes_Å3": {"Mo": 15.1, "Ge": 15.0}}, "ground_state": {"method": "r²SCAN", "program": "our DFT code", "energy_above_hull_meV_per_atom": 47, "magnetic_order": "none"}, "notes_on_the_results": {"notes": ["The remaining notes are on the crystal's structure and ground state.", "The crystal lies 47 meV per atom above another structure of this formula, a measured one (COD 1528384) in space group Pnma."]}, "run_times": {"this_property": ["Our DFT code, r²SCAN single point with Bader charges (3 atoms, 4,608 k-points): 9 s on 4 vCPUs (AMD EPYC)."]}}